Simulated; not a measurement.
{"series": "Core levels after a step on hydroxylated monoclinic HfO₂(-111), with 2.3 terminal OH and 2.3 bridging OH per nm²: Hf(NMe₂)₄ loses one NMe₂ after another, the first as it arrives from the gas", "what_changes": "the number of ligands already lost", "about": "These values are gathered from the members' own records, and the series may have further members that aren't given here. A pair of members is compared in the methods that have both. The methods disagree on it if two put it in opposite orders, each by more than any stated margin, and it's otherwise too close to tell if one is within that margin. Signs are counted likewise. A percentage is null where the mean size is within the margin. Agreement between methods doesn't show that they're right.", "quantities": [{"quantity": "Hf 4f7/2 binding energy from the clean face's vacuum level, in eV", "methods_and_checks": ["Plane-wave PAW DFT in VASP 6.6.1, as the difference of total energies with and without a core hole, corrected on a surface for the hole's periodic images. Each functional takes the same structure, which r²SCAN+rVV10 in our DFT code relaxed, mostly from a learned potential's proposal. Each element's binding energies are tied to one measured line, so the functionals' agreement on their size shows little, and it's their changes between members that test them. The runs have a frozen core, and on our test molecules r²SCAN's 2p shifts of Al, Si, P and S were on average 6 to 7% larger than all-electron PySCF's, by up to 0.6 eV, and some metals' were off by as large a share or more. A small shift whose initial- and final-state parts nearly cancel can be off by a larger one. A member with unlike atoms of an element gives the sort that its note names. Unless the quantity names an element, that atom can be of another element from one member to the next, as the one that binds comes first. Outside metals each face has its own zero, its vacuum level, so a change of binding energy between faces includes that of their potentials, and spectra wouldn't show it as it stands. Members can differ in their site and coverage, and their own records have the known errors."], "members": [{"member": "1", "note": "4f7/2 of Hf in C4H12HfN2, bonded to 2 N, and to 3 O of the surface; its sort is unchecked against measurements", "r²SCAN": 20.48, "HSE06": 20.47, "PBEsol": 20.18}, {"member": "2", "note": "4f7/2 of Hf in C2H6HfN, bonded to N, and to 4 O of the surface; its sort is unchecked against measurements", "r²SCAN": 20.22, "HSE06": 20.2, "PBEsol": 19.95}], "agreement": {"margin": 0.1, "all methods": {"on_each_member's_sign": {"agree": 2, "disagree": 0}, "on_each_pair's_order": {"agree": 1, "disagree": 0}}, "HSE06 against r²SCAN": {"on_each_member's_sign": {"agree": 2, "disagree": 0}, "on_each_pair's_order": {"agree": 1, "disagree": 0}, "mean_difference": -0.015, "mean_absolute_difference_as_percent_of_the_mean_size": 0.1, "mean_absolute_difference_in_changes_between_members_as_percent_of_their_mean_size": 3.8}, "PBEsol against r²SCAN": {"on_each_member's_sign": {"agree": 2, "disagree": 0}, "on_each_pair's_order": {"agree": 1, "disagree": 0}, "mean_difference": -0.285, "mean_absolute_difference_as_percent_of_the_mean_size": 1.4, "mean_absolute_difference_in_changes_between_members_as_percent_of_their_mean_size": 11.5}}}, {"quantity": "N 1s binding energy from the clean face's vacuum level, in eV", "methods_and_checks": ["Plane-wave PAW DFT in VASP 6.6.1, as the difference of total energies with and without a core hole, corrected on a surface for the hole's periodic images. Each functional takes the same structure, which r²SCAN+rVV10 in our DFT code relaxed, mostly from a learned potential's proposal. Each element's binding energies are tied to one measured line, so the functionals' agreement on their size shows little, and it's their changes between members that test them. The runs have a frozen core, and on our test molecules r²SCAN's 2p shifts of Al, Si, P and S were on average 6 to 7% larger than all-electron PySCF's, by up to 0.6 eV, and some metals' were off by as large a share or more. A small shift whose initial- and final-state parts nearly cancel can be off by a larger one. A member with unlike atoms of an element gives the sort that its note names. Unless the quantity names an element, that atom can be of another element from one member to the next, as the one that binds comes first. Outside metals each face has its own zero, its vacuum level, so a change of binding energy between faces includes that of their potentials, and spectra wouldn't show it as it stands. Members can differ in their site and coverage, and their own records have the known errors."], "members": [{"member": "1", "note": "1s of N in C4H12HfN2, bonded to 2 C and Hf, and to Hf of the surface; its sort is unchecked against measurements", "r²SCAN": 402.78, "HSE06": 402.89, "PBEsol": 402.94}, {"member": "2", "note": "1s of N in C2H6HfN, bonded to 2 C and Hf; its sort is unchecked against measurements", "r²SCAN": 402.47, "HSE06": 402.53, "PBEsol": 402.62}], "agreement": {"margin": 0.1, "all methods": {"on_each_member's_sign": {"agree": 2, "disagree": 0}, "on_each_pair's_order": {"agree": 1, "disagree": 0}}, "HSE06 against r²SCAN": {"on_each_member's_sign": {"agree": 2, "disagree": 0}, "on_each_pair's_order": {"agree": 1, "disagree": 0}, "mean_difference": 0.085, "mean_absolute_difference_as_percent_of_the_mean_size": 0.0, "mean_absolute_difference_in_changes_between_members_as_percent_of_their_mean_size": 16.1}, "PBEsol against r²SCAN": {"on_each_member's_sign": {"agree": 2, "disagree": 0}, "on_each_pair's_order": {"agree": 1, "disagree": 0}, "mean_difference": 0.155, "mean_absolute_difference_as_percent_of_the_mean_size": 0.0, "mean_absolute_difference_in_changes_between_members_as_percent_of_their_mean_size": 3.2}}}, {"quantity": "C 1s binding energy from the clean face's vacuum level, in eV", "methods_and_checks": ["Plane-wave PAW DFT in VASP 6.6.1, as the difference of total energies with and without a core hole, corrected on a surface for the hole's periodic images. Each functional takes the same structure, which r²SCAN+rVV10 in our DFT code relaxed, mostly from a learned potential's proposal. Each element's binding energies are tied to one measured line, so the functionals' agreement on their size shows little, and it's their changes between members that test them. The runs have a frozen core, and on our test molecules r²SCAN's 2p shifts of Al, Si, P and S were on average 6 to 7% larger than all-electron PySCF's, by up to 0.6 eV, and some metals' were off by as large a share or more. A small shift whose initial- and final-state parts nearly cancel can be off by a larger one. A member with unlike atoms of an element gives the sort that its note names. Unless the quantity names an element, that atom can be of another element from one member to the next, as the one that binds comes first. Outside metals each face has its own zero, its vacuum level, so a change of binding energy between faces includes that of their potentials, and spectra wouldn't show it as it stands. Members can differ in their site and coverage, and their own records have the known errors."], "members": [{"member": "1", "note": "1s of C in C4H12HfN2, bonded to 3 H and N; its sort is unchecked against measurements", "r²SCAN": 290.34, "HSE06": 290.39, "PBEsol": 290.27}, {"member": "2", "note": "1s of C in C2H6HfN, bonded to 3 H and N; its sort is unchecked against measurements", "r²SCAN": 290.45, "HSE06": 290.5, "PBEsol": 290.41}], "agreement": {"margin": 0.1, "all methods": {"on_each_member's_sign": {"agree": 2, "disagree": 0}, "on_each_pair's_order": {"agree": 1, "disagree": 0}}, "HSE06 against r²SCAN": {"on_each_member's_sign": {"agree": 2, "disagree": 0}, "on_each_pair's_order": {"agree": 1, "disagree": 0}, "mean_difference": 0.05, "mean_absolute_difference_as_percent_of_the_mean_size": 0.0, "mean_absolute_difference_in_changes_between_members_as_percent_of_their_mean_size": 0.0}, "PBEsol against r²SCAN": {"on_each_member's_sign": {"agree": 2, "disagree": 0}, "on_each_pair's_order": {"agree": 1, "disagree": 0}, "mean_difference": -0.055, "mean_absolute_difference_as_percent_of_the_mean_size": 0.0, "mean_absolute_difference_in_changes_between_members_as_percent_of_their_mean_size": 27.3}}}, {"quantity": "shift from the substrate's own line, of a surface atom that the species has changed, in eV", "methods_and_checks": ["Plane-wave PAW DFT in VASP 6.6.1, as the difference of total energies with and without a core hole, corrected on a surface for the hole's periodic images. Each functional takes the same structure, which r²SCAN+rVV10 in our DFT code relaxed, mostly from a learned potential's proposal. Each element's binding energies are tied to one measured line, so the functionals' agreement on their size shows little, and it's their changes between members that test them. The runs have a frozen core, and on our test molecules r²SCAN's 2p shifts of Al, Si, P and S were on average 6 to 7% larger than all-electron PySCF's, by up to 0.6 eV, and some metals' were off by as large a share or more. A small shift whose initial- and final-state parts nearly cancel can be off by a larger one. A member with unlike atoms of an element gives the sort that its note names. Unless the quantity names an element, that atom can be of another element from one member to the next, as the one that binds comes first. Outside metals each face has its own zero, its vacuum level, so a change of binding energy between faces includes that of their potentials, and spectra wouldn't show it as it stands. Members can differ in their site and coverage, and their own records have the known errors."], "members": [{"member": "1", "note": "1s of surface O bonded to Hf, and to Hf of the species; its sort is unchecked against measurements", "r²SCAN": -0.99, "HSE06": -1.02, "PBEsol": -0.98}, {"member": "2", "note": "1s of surface O bonded to Hf, and to Hf of the species; its sort is unchecked against measurements", "r²SCAN": -0.87, "HSE06": -0.88, "PBEsol": -0.85}], "agreement": {"margin": 0.1, "all methods": {"on_each_member's_sign": {"agree": 2, "disagree": 0}, "on_each_pair's_order": {"agree": 1, "disagree": 0}}, "HSE06 against r²SCAN": {"on_each_member's_sign": {"agree": 2, "disagree": 0}, "on_each_pair's_order": {"agree": 1, "disagree": 0}, "mean_difference": -0.02, "mean_absolute_difference_as_percent_of_the_mean_size": 2.2, "mean_absolute_difference_in_changes_between_members_as_percent_of_their_mean_size": 16.7}, "PBEsol against r²SCAN": {"on_each_member's_sign": {"agree": 2, "disagree": 0}, "on_each_pair's_order": {"agree": 1, "disagree": 0}, "mean_difference": 0.015, "mean_absolute_difference_as_percent_of_the_mean_size": 1.6, "mean_absolute_difference_in_changes_between_members_as_percent_of_their_mean_size": 8.3}}}]}